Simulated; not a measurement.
{"formula": "Hf8C3P2N3", "space_group": "P-3m1", "property": "orbital make-up of the electronic states", "method": {"name": "r²SCAN, with Löwdin's projections of the states", "program": "our DFT code", "known_error": "In our tests on 61 crystals, our DFT code and VASP agreed within 0.05 eV on a centre and 1 point on a share nine times in ten, but another choice of orbitals often changes a share by 10 to 60% of itself, and typically moves a centre by 0.1 eV, or by 0.3 for an early metal's d and 0.7 for a metal's p."}, "notes": ["Our DFT code projects the states on free atoms' orbitals, made orthogonal by Löwdin's method, and our own script averages over energy, so counts and shares are approximate.", "A shell's centre is the mean energy of the middle 80% of its filled states, over all its element's atoms, and its marks are the means around their 10% and 90% points. Its count includes its share of the bonds, so a formally empty shell has one too.", "What a shell has below the lowest energy that is counted, as in the 2s bands of N, O and F, is left out, so its count can be short.", "Energies are from the Fermi level, and states are counted down to −12 eV. A shell may have gaps between its marks, so its centre is a mean and needn't be a level. Weight in a distant band can pull a mark far out, and the centre too.", "Densities of states are of both spins, and are converged to about 5%, except beside narrow peaks and in dips. Those at the Fermi level are averaged over about 0.1 eV, so beside a steep edge they take in its tail.", "The rest of the states lies in shells that aren't named, such as most elements' outer s, or in no orbital, as between the atoms. Most metals' empty p shells aren't projected on, so their neighbours' counts and shares take in part of that weight.", "These states are calculated without spin–orbit coupling, which would split Hf 5d."], "structure": {"cell": {"a": 3.321, "c": 22.448}, "sites": [["Hf", "2c", 0, 0, 0.1731], ["Hf", "2c", 0, 0, 0.3315], ["Hf", "2d", "1/3", "2/3", 0.0575], ["Hf", "2d", "1/3", "2/3", 0.4414], ["C", "1a", 0, 0, 0], ["C", "2d", "1/3", "2/3", 0.8795], ["P", "2d", "1/3", "2/3", 0.254], ["N", "1b", 0, 0, 0.5], ["N", "2d", "1/3", "2/3", 0.6121]], "relaxed_in": "r²SCAN", "starting_structure": "a calculated one from the Open Quantum Materials Database"}, "values": {"filled_shells": {"Hf 5d": {"electrons_per_atom": 2.7, "centre_eV": -3.94, "lower_mark_eV": -8.8, "upper_mark_eV": -0.8}, "C 2p": {"electrons_per_atom": 3.4, "centre_eV": -3.35, "lower_mark_eV": -5.3, "upper_mark_eV": -2.0}, "P 3p": {"electrons_per_atom": 3.8, "centre_eV": -3.65, "lower_mark_eV": -5.9, "upper_mark_eV": -1.3}, "N 2p": {"electrons_per_atom": 4.1, "centre_eV": -5.66, "lower_mark_eV": -7.3, "upper_mark_eV": -3.9}}, "states_at_the_fermi_level_per_eV_per_atom": 0.18, "mean_states_per_eV_per_atom_in_ranges_from_the_fermi_level": {"−1.5 to 0 eV": 0.23, "−0.3 to 0 eV": 0.21, "0 to 0.3 eV": 0.2, "0 to 1.5 eV": 0.29}, "shares_at_the_fermi_level_percent": {"Hf 5d": 78, "N 2p": 6, "P 3p": 6, "C 2p": 5, "the rest": 5}, "states_at_the_fermi_level_per_eV_per_atom_of_its_element": {"Hf 5d": 0.29, "C 2p": 0.048, "P 3p": 0.086, "N 2p": 0.063}}, "ground_state": {"method": "r²SCAN", "program": "our DFT code", "energy_above_hull_meV_per_atom": 105, "magnetic_order": "none"}, "notes_on_the_results": {"notes": ["Within 1.5 eV of the Fermi level the density of states, per eV and atom and averaged over about 0.1 eV, is highest (0.41) at +1.05 eV. Within 1.5 eV of the Fermi level it is lowest (0.18) at the Fermi level."]}, "run_times": {"this_property": ["Our DFT code, r²SCAN single point with density of states (16 atoms, 432 k-points, 1,587-point k-mesh for the density of states): 35 s on 16 vCPUs (Intel Xeon)."]}}